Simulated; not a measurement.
{"title": "XeF₂ breaking its Xe–F bond, on bare TiC(100)", "sort": "an etchant's dissociation", "process": "chemical etching, by neutral molecules or atoms in a vacuum, with no ions, light or solvent", "equation": "the surface + XeF₂(g) → 2 F (each on 1 Ti) + Xe (resting on 1 Ti)", "notation": "A star marks an atom that is bound to the rest of the solid, a dot a dangling bond, and (g) one molecule or atom in the gas.", "surface": "bare TiC(100).", "molecules": ["XeF₂, xenon difluoride"], "series": [{"series": "A molecule breaks one of its bonds on a bare surface (the surface: bare TiC(100))", "what_changes": "the etchant", "here": "XeF₂"}, {"series": "A molecule breaks one of its bonds on a bare surface (the etchant: XeF₂)", "what_changes": "the surface and its site", "here": "bare TiC(100)"}], "method": {"slab": "The slab was cut from the bulk crystal, with 4 atomic layers. The lowest 2 are held at the bulk's places. For this record DFT relaxed all but the 52 held atoms of the slab's 104 (Ti₅₂C₅₂), in a periodic cell of 11.02 by 11.02 Å at 90° (1.21 nm²) that is 25 Å high.", "dft": "Plane-wave PAW DFT, with a cutoff of 570 eV (around which the plane waves fade out), a 3×3 mesh of k-points centred on Γ, Gaussian smearing of 0.2 eV and a dipole correction. Each gas is one molecule in a box, at the same cutoff. Structures were converged on r²SCAN+rVV10's own forces, to 0.03 eV/Å unless a doubt says otherwise, by our optimiser, in which a learned potential only chooses the next point. Each energy is then a single point with a search for lower electronic states, magnetic ones included. The values in rev-vdW-DF2 and RPBE are such single points on r²SCAN+rVV10's structures, and not those methods' own minima or saddles. RPBE has no dispersion term, so can put a state that dispersion binds, as it does a large adsorbed molecule, far too high.", "search": "Paths were searched with the potential PET-MAD (PET-MAD-S 1.6, learned from r²SCAN without spin), with D3(BJ) added. From 1 choice of reacting atoms it relaxed 80 poses with the bonds half made, tried to climb from 16 of them to saddles, and drove the bonds from 10 other starts, and found 10 paths, repeats included. One of the lowest paths was then tried in DFT. A lower path, or another reaction altogether, may exist. Any barrier between the gas and the path's start wasn't searched for in DFT. Beside those counts, a second search from 33 new starts, with another learned potential, offered DFT no further path. The lowest product was sought from poses of the whole gas, and then by 399 relaxations in another learned potential, with the fragments set down at random sites or as in like cases' products. DFT relaxed 5 of the forms that those searches gave. The times that are listed leave out those searches' runs on the potentials.", "zero_point_terms": "They are harmonic, from the vibrations of 9 atoms at and around the reacting bonds, with all the others held.", "warnings": "The optimiser's points go through the program's interface for dynamics, which can warn of a trajectory's energy whenever the search jumps to an unrelated structure. A real change of electronic state at a given structure shows against its single point, and is then listed as a doubt."}, "known_errors": ["This sort of step hasn't been checked against measurements. Where 17 saddles from the same search were set against experiments, mostly for small molecules on silicon and metals, r²SCAN+rVV10's energy from the gas was off by 0.38 eV on average (70% of their mean size), and too low in 16. In a related check of 14 measured bonds of H, O, Cl and I atoms to metals, r²SCAN+rVV10 overbound by a mean 12% (28% in the four with a halogen), where RPBE erred by 5%.", "In a random 44 steps with a whole barrier, a harder search from another seed moved that by a mean 0.04 eV (3%), and lowered no highest saddle by over 0.05 eV, but in two it found only a barrier 0.3 or 0.5 eV (5 or 48%) higher. Of eight with a partial or stray path, it lowered one by 1.05 eV (75% of those barriers' mean). Of 11 with no barrier, it gave a saddle in one. ", "Energies are electronic ones, extrapolated to no smearing, with no zero-point, thermal or entropy terms and no spin–orbit coupling. They hold for this slab and coverage, and the slab's size wasn't varied for this case."], "reacting_bonds": {"mechanism_searched": "One Xe–F bond parts. The halves were drawn towards open atoms of the surface, but are free to end anywhere, or to part further.", "site_and_mechanism": "with only F drawn to Ti", "bonds_to_break": ["F106–Xe105"], "pairs_that_the_search_drew_together": ["Ti79–F106"]}, "outcome": "No barrier was found along this path. DFT followed it downhill to the reacted state. It starts 0.23 eV below the reactants apart, with the gas's nearest atom 3.4 Å from one of the surface's. The lowest product found with no other bond of the gas parted is F (on 1 Ti) + XeF (on 1 C).", "values": [{"quantity": "barrier from the path's start to its end", "definition": "No saddle was found, in r²SCAN+rVV10. The other methods didn't test that.", "eV": {"r²SCAN+rVV10": 0.0}}, {"quantity": "reaction energy", "definition": "The energy of the path's end less that of the reactants apart. It's negative where the step releases energy. The product is the minimum in which this path ends, and may not be the lowest.", "eV": {"r²SCAN+rVV10": -5.27, "rev-vdW-DF2": -4.8, "RPBE": -4.19}, "agreement": "The slab's 2 methods with dispersion agree on the sign, and span 0.47 eV, or 9% of r²SCAN+rVV10's value. RPBE, without dispersion, has the same sign as r²SCAN+rVV10.", "zero_point_term_to_add_eV": {"r²SCAN+rVV10": 0.01}}, {"quantity": "reaction energy to the lowest product found, with no further reaction", "definition": "The energy of the same bond's splitting, to the lowest product of a separate search over sites and conformers, which a learned potential proposed and DFT relaxed. No path to that product was calculated. This case's series take this value. In it Xe105 is bonded to F107 and C92; F106 is bonded to Ti79. The path's own product is lower, but has reacted further.", "eV": {"r²SCAN+rVV10": -1.74, "rev-vdW-DF2": -1.54, "RPBE": -0.84}, "agreement": "The slab's 2 methods with dispersion agree on the sign, and span 0.20 eV, or 11% of r²SCAN+rVV10's value. RPBE, without dispersion, has the same sign as r²SCAN+rVV10."}], "states": {"about": "All of these are r²SCAN+rVV10's, unless a key names another method. An atom's number is its place in the cell, and a bonded neighbour is any atom within about 1.3 times the sum of the covalent radii, which at a saddle can be a mere contact. Energies count from the surface before the step, with any arriving gas far away. Where a molecule has no bound empty level, its LUMO is a state of its box. A d band's centre is taken from 10 eV below the Fermi level to 5 eV above. The dipole is the whole cell's, and is positive where its positive end is on top.", "in_order": [{"state": "the surface before the step", "is": "a minimum", "bonded_neighbours_Å": {"Ti79": "C66 2.08, C92 2.16, C102 2.16, C104 2.16, C101 2.16"}, "bader_charges_e": {"Ti79": 1.78}, "work_function_eV": 4.5, "d_band_centres_from_the_fermi_level_eV": {"Ti79": 1.31}, "dipole_e_Å": -0.26}, {"state": "the arriving gas", "is": "a molecule of XeF₂", "lengths_Å": {"F106–Xe105": 1.99}, "bonded_neighbours_Å": {"Xe105": "F106 1.99, F107 1.99", "F106": "Xe105 1.99"}, "bader_charges_e": {"Xe105": 1.21, "F106": -0.6}, "homo_lumo_gap_eV": {"r²SCAN+rVV10": 4.71}}, {"state": "the path's start", "is": "no minimum, but the point from which DFT's free relaxation began, as the potential's search placed it", "energy_eV": -0.23, "lengths_Å": {"F106–Xe105": 2.0, "Ti79–F106": 3.41}}, {"state": "the path's end", "is": "a minimum", "energy_eV": -5.27, "lengths_Å": {"F106–Xe105": 3.42, "Ti79–F106": 1.81}, "bonded_neighbours_Å": {"Ti79": "F106 1.81, C104 2.20, C92 2.20, C101 2.20, C102 2.20, C66 2.42", "Xe105": "Ti89 3.32", "F106": "Ti79 1.81"}, "bader_charges_e": {"Ti79": 1.96, "Xe105": 0.02, "F106": -0.68, "sum over the atoms from the gas": -1.34}, "work_function_eV": 5.35, "dipole_e_Å": -0.79, "other_bonds_since_the_reactants": "Ti89–Xe105 and Ti90–F107 formed, and Xe105–F107 parted"}]}, "structures": {"about": "Positions in Å of the reacting groups and the atoms that hold them, with the vacuum along +z. The minima and saddles are r²SCAN+rVV10's. The slab is periodic in its plane, so two bonded atoms may be printed a cell apart.", "the path's start": "C66 9.32 8.47 10.33; Ti79 9.32 8.47 12.42; Ti89 6.78 10.17 12.40; Ti90 5.93 14.40 12.40; C92 11.44 8.90 12.51; C101 7.20 8.05 12.51; C102 8.90 10.59 12.51; C104 9.75 6.35 12.50; Xe105 9.01 9.63 17.10; F106 9.43 8.16 15.82; F107 8.61 11.08 18.40", "the path's end": "C66 9.32 8.47 10.29; Ti79 9.32 8.47 12.71; Ti89 6.77 10.18 12.43; Ti90 5.93 14.40 12.72; C92 11.47 8.90 12.49; C101 7.18 8.04 12.49; C102 8.90 10.62 12.49; C104 9.75 6.33 12.49; Xe105 6.66 10.23 15.74; F106 9.33 8.47 14.52; F107 5.93 14.38 14.52"}, "run_times": ["search for the step's paths with the learned potential PET-MAD and D3(BJ) (107 atoms): 1,049 s on 16 vCPUs (AMD EPYC).", "starts for a second search with the learned potential PET-MAD and D3(BJ) (107 atoms): 484 s on 8 vCPUs (AMD EPYC).", "searches for saddles and their ends with a learned potential, and not DFT (107 atoms): 45 s on one shared H100.", "r²SCAN+rVV10 relaxation, with the learned potential PET-MAD choosing the steps, 6 runs (104 to 107 atoms): 242 to 2,655 s each on 16 vCPUs (AMD EPYC 9755, Intel Xeon 6975P-C, Intel Xeon Platinum 8375C).", "r²SCAN+rVV10 single point, with a search for lower electronic states, 8 runs (104 to 107 atoms): 846 to 1,452 s each on 16 vCPUs (AMD EPYC 9755, Intel Xeon, Intel Xeon 6975P-C).", "r²SCAN+rVV10 relaxation of a molecule in the DFT code, with the learned potential PET-MAD choosing the steps (3 atoms): 23 s on 8 vCPUs (AMD EPYC).", "r²SCAN+rVV10 single point of a molecule in the DFT code, with a search for lower electronic states (3 atoms): 21 s on 8 vCPUs (AMD EPYC).", "r²SCAN+rVV10 search for saddles and their ends in the DFT code, with the learned potential PET-MAD choosing the steps (107 atoms): 2,012 s on 16 vCPUs (Intel Xeon).", "rev-vdW-DF2 single point, with a search for lower electronic states, 3 runs (104 to 107 atoms): 312 to 708 s each on 16 vCPUs (AMD EPYC, AMD EPYC 9755).", "RPBE single point, with a search for lower electronic states, 3 runs (104 to 107 atoms): 446 to 1,154 s each on 16 vCPUs (Intel Xeon, Intel Xeon 6975P-C).", "rev-vdW-DF2 single point of a molecule in the DFT code, with a search for lower electronic states (3 atoms): 26 s on 8 vCPUs (Intel Xeon).", "RPBE single point of a molecule in the DFT code, with a search for lower electronic states (3 atoms): 15 s on 8 vCPUs (Intel Xeon).", "r²SCAN+rVV10 force constants by finite differences in the DFT code, 2 runs (104 to 107 atoms): 2,396 to 3,064 s each on 16 vCPUs (Intel Xeon).", "r²SCAN+rVV10 force constants by finite differences in the DFT code (3 atoms): 111 s on 8 vCPUs (Intel Xeon)."]}